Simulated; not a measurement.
{"formula": "K3Tb2TmSe6", "space_group": "C2/m", "property": "relaxed structure and formation energy", "method": {"name": "r²SCAN+rVV10", "program": "our DFT code"}, "notes": ["A learned potential took the relaxation's first steps, and DFT finished it. No distortion of lower symmetry was looked for, except any that an order of spins or orbitals brings, so the crystal may be unstable against one.", "The hull is built from a list of measured and predicted phases of these elements, in the same method. Most of those were relaxed by a learned potential and then loosely by DFT, which in a few left the potential's cell as it was.", "A label such as K1 counts that element's sites, in the structure's order.", "The formation energy is relative to bcc K, hcp Tb (taken without spin, though weak 5d moments would lower that metal by about 20 meV per atom in r²SCAN with 4f frozen), hcp Tm (taken without spin, though weak 5d moments would lower that metal by about 25 meV per atom in r²SCAN with 4f frozen) and trigonal Se.", "Our list of phases has no other structure of this formula, so none was compared.", "Tb and Tm are calculated as trivalent, with their 4f electrons held in the core, so those moments and levels are left out. Their PAW files are pslibrary's, regenerated with an added f projector that was set by agreement with VASP.", "Holding 4f in the core leaves false steps in formation energy from one lanthanide to the next. The energy above the hull mostly cancels these steps. A frozen 4f shell overstates the lanthanides' contraction. In our r²SCAN tests against measured cells, insulators' volumes were typically 2% too large with Pr or Nd and 1 to 2% too small with Dy to Tm, against 0.5% too large with Y, La or Lu. Tm's empty 4f level may really lie below the conduction band, and narrow the gap.", "The gap in r²SCAN+rVV10 is usually too narrow, unless a real 4f level lies inside it."], "structure": {"cell": {"a": 7.208, "b": 12.484, "c": 7.925, "beta": 107.65}, "sites": [["K", "2a", 0, 0, 0], ["K", "4g", 0, 0.3323, 0], ["Tb", "4h", 0, 0.1665, 0.5], ["Tm", "2d", 0, 0.5, 0.5], ["Se", "4i", 0.2402, 0, 0.7075], ["Se", "8j", 0.2335, 0.3355, 0.7071]], "relaxed_in": "r²SCAN+rVV10", "before_relaxation": {"source": "a calculated one from the Alexandria database", "space_group": "C2/m", "cell": {"a": 7.288, "b": 12.625, "c": 8.058, "beta": 107.56}, "sites": [["K", "2a", 0, 0, 0], ["K", "4g", 0, 0.3325, 0], ["Tb", "4h", 0, 0.1666, 0.5], ["Tm", "2d", 0, 0.5, 0.5], ["Se", "4i", 0.2391, 0, 0.7049], ["Se", "8j", 0.2329, 0.3354, 0.7047]]}}, "values": {"formation_energy_eV_per_atom": -2.055, "energy_above_hull_meV_per_atom": 1, "band_gap_eV": 2.24, "gap_is_direct": false, "least_direct_gap_eV": 2.75, "density_g_per_cm3": 5.27, "volume_Å3_per_atom": 28.31, "magnetic_order_without_4f_moments": "none", "dimensions_of_bonding": 3, "is_polar": false, "nearest_neighbours_Å": {"Tm–Se": 2.84, "Tb–Se": 2.88, "K–Se": 3.25}, "neighbours": {"K1": "6 Se (4 at 3.25 and 2 at 3.29 Å) [KSe₆ octahedron, angles 78 to 102°]", "K2": "6 Se (2 at 3.25, 2 at 3.26 and 2 at 3.28 Å) [KSe₆ octahedron, angles 78 to 101°]", "Tb": "6 Se at 2.88 Å [TbSe₆ octahedron, angles 86 to 93°]", "Tm": "6 Se at 2.84 Å [TmSe₆ octahedron]", "Se1": "1 Tm at 2.84 Å, 2 Tb at 2.88 Å and 3 K (2 at 3.26 and 1 at 3.29 Å)", "Se2": "1 Tm at 2.84 Å, 2 Tb at 2.88 Å and 3 K (2 at 3.25 and 1 at 3.28 Å)"}, "lowest_mixture_of_other_formulas": [{"formula": "KTbSe2", "space_group": "R-3m", "share_of_atoms": 0.667, "formation_energy_eV_per_atom": -2.06, "structure_is_by_analogy": true}, {"formula": "KTmSe2", "space_group": "R-3m", "share_of_atoms": 0.333, "formation_energy_eV_per_atom": -2.048, "structure_is_by_analogy": true}], "energy_above_that_mixture_meV_per_atom": 1}, "notes_on_the_results": {"notes": ["Through its 6 Se, Tb shares edges with 3 Tb and 3 Tm. Through its 6 Se, Tm shares edges with 6 Tb. That count leaves out K.", "No moments survive from a start with parallel spins.", "The band gap is indirect, from Γ to the zone-boundary point k = (0, 1, 0). The least direct gap lies at a point near k = (0, 0.85, 0). Here k is in the reciprocal axes of the conventional cell."], "on_the_method": {"known_error": "On compounds with a large volume per atom in our tests, it missed measured formation enthalpies by 0.06 eV per atom and volumes by 1.7% on average. Its competing phases and elements may have used any of our builds. Put on one zero, their energies agreed within 0.13 meV per atom in nine of ten, but about one magnetic run in fifty ended in another state."}}, "run_times": {"relaxation_and_ground_state": ["The learned potential PET-OMat, first guess at the structure, which DFT may not use (12 atoms): 13 s on 4 vCPUs (AMD EPYC).", "Our DFT code, r²SCAN+rVV10 single point (12 atoms, 30 k-points, spin-polarised): 36 s on 4 vCPUs (Intel Xeon).", "Our DFT code, r²SCAN+rVV10 single point (12 atoms, 5×5×5 k-mesh): 12 s on 16 vCPUs (Intel Xeon).", "Our DFT code, r²SCAN+rVV10 relaxation (12 atoms, 30 k-points, 5 steps): 11 s on 16 vCPUs (Intel Xeon).", "Our DFT code, r²SCAN+rVV10 single point with band energies, 3 runs (12 atoms, 30 k-points): from 11 s (bands at 69 k-points) to 18 s (bands at 53 k-points) on 16 vCPUs (Intel Xeon), summing to 40 s.", "Together these used 20 vCPU-minutes."]}}